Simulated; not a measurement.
{"formula": "Ba2PdZn4Ga3", "space_group": "P-4m2", "property": "electric field gradients and quadrupole couplings", "method": {"name": "r²SCAN", "program": "our DFT code", "known_error": "In our tests on 74 crystals, 83 quadrupole couplings of various elements lay typically 10% from the measured ones, and within 25% four times in five, though small ones can be far off."}, "notes": ["The gradients are for atoms at rest. Vzz is the tensor's principal value of largest size. A coupling is the size of eQVzz/h, for the isotope's tabulated quadrupole moment Q (Stone, IAEA, INDC(NDS)-0833, 2021). A site's number counts its element's sites in the structure's order.", "The gradient at Pd is what is left of large parts that cancel. In our repeats of gradients over 0.3 × 10²¹ V/m² that passed our other checks, our DFT code's and VASP's sizes differed by over a quarter at 3 of 36 sites of Pd and 12 of 55 of Pt.", "At Ba, Pd, Zn1, Zn2 and Zn3, a coarser mesh of k-points may change the gradient by up to a quarter, or by 0.04 × 10²¹ V/m² where it is small."], "values": {"sites": {"Ba": {"Vzz_1e21_V_per_m2": -2.56, "asymmetry": 0.8, "isotope": "137Ba", "quadrupole_coupling_size_MHz": 14.6, "highest_NQR_line_MHz": 8.03}, "Pd": {"Vzz_1e21_V_per_m2": 7.7, "asymmetry": 0.0, "isotope": "105Pd", "quadrupole_coupling_size_MHz": 123, "highest_NQR_line_MHz": 36.9}, "Zn1": {"Vzz_1e21_V_per_m2": -1.37, "asymmetry": 0.0, "isotope": "67Zn", "quadrupole_coupling_size_MHz": 4.03, "highest_NQR_line_MHz": 1.21}, "Zn2": {"Vzz_1e21_V_per_m2": -1.6, "asymmetry": 0.0, "isotope": "67Zn", "quadrupole_coupling_size_MHz": 4.73, "highest_NQR_line_MHz": 1.42}, "Zn3": {"Vzz_1e21_V_per_m2": 1.42, "asymmetry": 0.44, "isotope": "67Zn", "quadrupole_coupling_size_MHz": 4.19, "highest_NQR_line_MHz": 1.21}, "Ga1": {"Vzz_1e21_V_per_m2": -2.89, "asymmetry": 0.0, "Vzz_axis": "along c", "isotope": "69Ga", "quadrupole_coupling_size_MHz": 12.0, "highest_NQR_line_MHz": 5.98}, "Ga2": {"Vzz_1e21_V_per_m2": 1.98, "asymmetry": 0.09, "Vzz_axis": "along c (towards a neighbouring Zn)", "isotope": "69Ga", "quadrupole_coupling_size_MHz": 8.18, "highest_NQR_line_MHz": 4.09}}}, "structure": {"cell": {"a": 4.484, "c": 10.793}, "sites": [["Ba", "2g", 0, 0.5, 0.2471], ["Pd", "1a", 0, 0, 0], ["Zn", "1c", 0.5, 0.5, 0.5], ["Zn", "1d", 0, 0, 0.5], ["Zn", "2g", 0, 0.5, 0.8802], ["Ga", "1b", 0.5, 0.5, 0], ["Ga", "2g", 0, 0.5, 0.6267]], "relaxed_in": "r²SCAN", "starting_structure": "a calculated one from the Alexandria database"}, "ground_state": {"method": "r²SCAN", "program": "our DFT code", "energy_above_hull_meV_per_atom": 63, "magnetic_order": "none"}, "notes_on_the_results": {"notes": ["By Löwdin's projections, Ga1's p orbital along the axis of Vzz holds 0.94 electrons, and the two across it 0.92 each on average; Ga2's p orbital along the axis of Vzz holds 0.95 electrons, and the two across it 0.95 each on average. These counts move charge from anions to cations, so they compare only between sites with like neighbours, and to about 0.03 electron. In our tests an imbalance of under 0.2 electron followed the gradient poorly."]}, "run_times": {"this_property": ["Our DFT code, r²SCAN single point with electric field gradients (10 atoms, 1,960 k-points): 38 s on 16 vCPUs (AMD EPYC).", "Our DFT code, r²SCAN single point with electric field gradients (10 atoms, 800 k-points): 49 s on 4 vCPUs (AMD EPYC).", "Our DFT code, r²SCAN single point (10 atoms, 384 k-points): 38 s on 4 vCPUs (AMD EPYC).", "Together these used 16 vCPU-minutes."]}}